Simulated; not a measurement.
{"formula": "Ti2NbCu", "space_group": "P4/mmm", "property": "Bader charges", "method": {"name": "r²SCAN, with Bader's analysis of the density", "program": "our DFT code", "known_error": "In our tests on over 100 crystals, our DFT code's and VASP's mean charges of an element differed by 0.01 e in the median, and by about 0.3 e at most, in perchlorates, where our DFT code's match a calculation with all the electrons."}, "notes": ["A Bader charge is not an oxidation state: in a salt it's usually smaller, and in an alloy it also counts how the atoms share the space.", "Our own script averages the atoms' charges, and gives any maximum of the density on a bond between two like atoms of a non-metal or metalloid to those atoms.", "Electrons between the atoms, as in an electride, count as an atom's unless the density has a maximum there."], "caution": "The crystal's structure or ground state is in some doubt; see the notes after the results.", "structure": {"cell": {"a": 3.212, "c": 6.161}, "sites": [["Ti", "2g", 0, 0, 0.2567], ["Nb", "1c", 0.5, 0.5, 0], ["Cu", "1d", 0.5, 0.5, 0.5]], "relaxed_in": "r²SCAN", "starting_structure": "a calculated one from the Alexandria database"}, "values": {"mean_charges_e": {"Ti": 0.96, "Nb": -0.7, "Cu": -1.22}, "mean_basin_volumes_Å3": {"Ti": 12.0, "Nb": 20.9, "Cu": 18.7}}, "ground_state": {"method": "r²SCAN", "program": "our DFT code", "energy_above_hull_meV_per_atom": 78, "magnetic_order": "antiferromagnetic"}, "notes_on_the_results": {"notes": ["The remaining notes are on the crystal's structure and ground state.", "DFT often gives a metal weak moments that the real one lacks, so this one's may not be real."]}, "run_times": {"this_property": ["Our DFT code, r²SCAN single point with Bader charges (8 atoms, 1,728 k-points, spin-polarised): 50 s on 16 vCPUs (Intel Xeon)."]}}